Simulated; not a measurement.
{"formula": "Mn2Sb3Te", "space_group": "Pm", "property": "magnetic ground state among collinear orders", "method": {"name": "r²SCAN", "program": "dft", "known_error": "On metals of V to Ni other than oxides and halides in our tests, it told rightly whether a magnet has a net moment or is an antiferromagnet in 82 of 96, made strong magnets' net moments 14% too large on average, and gave moments to 13 of 22 that have no magnetic order. Its competing phases and elements may have used any of our builds. Put on one zero, their energies agreed within 0.13 meV per atom in nine of ten, but about one magnetic run in fifty ended in another state."}, "notes": ["The moments are spins alone, and a site's is that within a sphere whose radius is about 0.4 of its atom's shortest bond.", "A label such as Mn1 counts that element's sites, in the structure's order.", "The values with spin–orbit coupling rest on a further run, with no atom moved and the spins started along c. All the others leave it out.", "Plain r²SCAN's moments in the antiferromagnetic metals that we tested were about right where the measured ones are large, but 1 to 2 μB too high where those are about 2 μB or less. Plain r²SCAN also gives moments, small or large, to many metals that have no magnetic order.", "r²SCAN's large moments on Mn made several metals' volumes over 5% too large in our tests."], "caution": "Some of these results are doubtful; see the notes after them.", "structure": {"cell": {"a": 5.606, "b": 3.991, "c": 6.818, "beta": 89.47}, "sites": [["Mn", "1a", 0, 0, 0], ["Mn", "1b", 0.4921, 0.5, 0.4935], ["Sb", "1a", 0.1906, 0, 0.6275], ["Sb", "1a", 0.7976, 0, 0.3691], ["Sb", "1b", 0.7086, 0.5, 0.8543], ["Te", "1b", 0.3039, 0.5, 0.1232]], "relaxed_in": "r²SCAN", "starting_structure": "a calculated one from the Open Quantum Materials Database"}, "values": {"magnetic_order": "antiferromagnetic", "kind_of_order_is_decided_in_this_method": false, "net_moment_μB_per_formula_unit": 0.0, "site_moments_μB": {"Mn1": [3.82, -3.82], "Mn2": [3.73, -3.73], "Sb1": [0.08, -0.08], "Sb2": [0.17, -0.17], "Sb3": [0.2, -0.2]}, "with_spin_orbit": {"sizes_of_spin_moments_μB": {"Mn": 3.78, "Sb": {"from": 0.07, "to": 0.19}}}, "without_it_on_the_same_k_points": {"sizes_of_spin_moments_μB": {"Mn": 3.77, "Sb": {"from": 0.08, "to": 0.2}}}, "list_of_orders": [{"order": "parallel spins", "energy_meV_per_magnetic_atom": 0}, {"order": "the ground state's order (spins opposed in none of the Mn1–Mn1 pairs at 4.06 Å, none of the Mn2–Mn2 pairs at 4.06 Å, none of the Mn1–Mn2 pairs at 4.82 Å, all at 4.84 Å and all of the Mn1–Mn1 pairs at 5.63 Å)", "energy_meV_per_magnetic_atom": 0.3}, {"order": "spins opposed in none of the Mn1–Mn1 pairs at 4.06 Å, none of the Mn2–Mn2 pairs at 4.06 Å, all of the Mn1–Mn2 pairs at 4.82 Å, half at 4.84 Å and all of the Mn1–Mn1 pairs at 5.63 Å", "energy_meV_per_magnetic_atom": 28}, {"order": "spins opposed in all of the Mn1–Mn1 pairs at 4.06 Å, all of the Mn2–Mn2 pairs at 4.06 Å, half of the Mn1–Mn2 pairs at 4.82 Å, half at 4.84 Å and none of the Mn1–Mn1 pairs at 5.63 Å", "energy_meV_per_magnetic_atom": 45}]}, "ground_state": {"method": "r²SCAN", "program": "dft", "energy_above_hull_meV_per_atom": 105}, "notes_on_the_results": {"notes": ["By their coarse meshes of k-points, the list's energies can be several meV off.", "The magnetic order is undecided, since the lowest states are too close to rank with confidence. One of them has a net moment of 7.2 μB per formula unit, and the values are for another. Spins are parallel out to 3.99 Å, and opposed in all of the Mn1–Mn2 pairs at 4.80 Å and in half at 4.83 Å. The spins form (100) layers 2.8 Å apart, two up and two down.", "This is the lowest state found from 19 collinear starts. The list's distances and energies, per Mn, are from rougher runs with fewer k-points, on the structure relaxed from parallel spins. With the two compared states relaxed and with the full k-points, this state lies 1.7 meV per Mn below parallel spins. The list leaves out further states, from +30 up."]}}